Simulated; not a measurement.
{"formula": "KCu2MoCl8", "space_group": "P-1", "property": "effective masses", "method": {"name": "r²SCAN+U+rVV10 without spin–orbit coupling or phonons, as the bare bands' conductivity masses, averaged over each edge's carriers at 300 K", "program": "The DFT code and BoltzTraP2 26.3.1"}, "notes": ["A carrier's mass is the harmonic mean over directions.", "The distance to the next band is the least at one k-point, among the states within 0.1 eV of the edge.", "A density-of-states mass is that of one band with both spins which would hold as many carriers.", "The moments are held in their order, which a real crystal may have lost at 300 K. Another order, even of nearly the same energy, can halve or double a heavy mass.", "These masses can depend strongly on the U, and with the same U two codes differed by a quarter in one of our tests. Real carriers in such a crystal may hop as small polarons, which are left out.", "Coordinates of k are in the reciprocal axes of the conventional cell.", "The remaining notes are on the crystal's structure and ground state.", "r²SCAN binds monovalent Cu in halides too weakly against divalent Cu and the metal, by 0.3 to 0.5 eV for each Cu atom in our tests against measurement. So it makes the real CuCl, CuBr and CuI unstable, and halides with less Cu too stable.", "r²SCAN+U+rVV10 can choose the wrong magnetic order, or give one to a crystal that really has none."], "caution": "Some of these results are doubtful; see the notes after them.", "structure": {"cell": {"a": 5.982, "b": 6.448, "c": 8.268, "alpha": 71.24, "beta": 80.2, "gamma": 82.89}, "sites": [["K", "1a", 0, 0, 0], ["Cu", "2i", 0.4686, 0.5261, 0.8169], ["Mo", "1g", 0, 0.5, 0.5], ["Cl", "2i", 0.0846, 0.507, 0.7794], ["Cl", "2i", 0.1518, 0.8424, 0.3645], ["Cl", "2i", 0.365, 0.3094, 0.4532], ["Cl", "2i", 0.5017, 0.7723, 0.9553]], "relaxed_in": "r²SCAN+U+rVV10 (U = 2.7 eV on Mo)", "starting_structure": "a calculated one from the Alexandria database"}, "values": {"electron_mass_mₑ": 3.8, "electron_masses_by_direction_mₑ": {"along b": 1.7, "at 7° from the normal to the ab plane": 9.1, "at 2° from the normal to the bc plane": 13}, "electron_density_of_states_mass_mₑ": 4.3, "effective_density_of_conduction_states_at_300_K_per_cm3": 2.3e+20, "conduction_bottom_at": "near k = (0.17, 0.5, 0)", "distance_to_the_next_conduction_band_of_its_spin_eV": 0.06, "distance_to_the_conduction_bottom_of_the_other_spin_eV": 1.59, "hole_mass_mₑ": 7.8, "hole_masses_by_direction_mₑ": {"at 7° from c": 3.8, "at 7° from a": 11, "at 8° from the normal to the ac plane": 33}, "hole_density_of_states_mass_mₑ": 5.3, "effective_density_of_valence_states_at_300_K_per_cm3": 3e+20, "valence_top_at": "zone-boundary point k = (0, 0.5, 0)", "distance_to_the_next_valence_band_of_its_spin_eV": 0.25, "distance_to_the_valence_top_of_the_other_spin_eV": 0.42}, "ground_state": {"method": "r²SCAN+U+rVV10", "program": "dft", "energy_above_hull_meV_per_atom": 88, "magnetic_order": "ferrimagnetic"}, "notes_on_the_results": {"notes": ["The conduction band comes within 0.02 eV of its bottom at the zone-boundary point k = (0, 0.5, 0) too.", "The gap of these bands, 0.23 eV, is well under HSE06's, 0.68, but HSE06 can overstate the gaps of such compounds, so either may be the nearer.", "The remaining notes are on the crystal's structure and ground state.", "The gap in r²SCAN+U+rVV10 may be too narrow, but a U on Mo or W can also open a gap in a crystal that is really a metal."], "on_the_method": {"known_error": "We have no test on magnets or on bands as narrow as its electrons' and holes', whose masses depend strongly on the functional and the U, and whose real carriers often hop as small polarons."}}, "run_times": {"this_property": ["r²SCAN+U+rVV10 single point with band energies, 6 runs (12 atoms, 144 k-points, spin-polarised): from 28 s (bands at 164 k-points) to 55 s (bands at 99 k-points) on 16 vCPUs, summing to 3.9 min.", "BoltzTraP2, band interpolation and Boltzmann transport (12 atoms, 5 bands, 506 irreducible k-points): 9 s on 4 vCPUs (AMD EPYC).", "Together these used 64 vCPU-minutes."]}}